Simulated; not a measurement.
{"formula": "Ga4AsP3", "space_group": "P-43m", "property": "point defect", "of": {"defect": "Mn on Ga's site"}, "method": {"name": "HSE06 supercell at one k-point, with the atoms held where r²SCAN left them after a search in PBEsol, and corrected for its size", "program": "VASP 6.6.1, with our DFT code for the band gap and the permittivities, and pydefect 0.10.1 for the correction", "known_error": "Twelve levels of V to Ni in five semiconductors, none an oxide or halide, lay 0.2 eV too near the valence band on average and up to 0.75."}, "notes": ["Where Mn has a partly filled d or f shell, its levels are less sure, since its structures and spins are r²SCAN's, and a hybrid too can misplace such a shell.", "Only the nearest neighbours are listed, so longer bonds may be left out.", "The remaining notes are on the crystal's structure and ground state.", "The gap in r²SCAN is typically 20 to 30% too narrow, by our tests."], "values": {"host_band_gap_eV": 1.94, "stable_charges": [0, -1], "transition_levels": [{"charges": "0/-1", "above_valence_band_eV": 0.2, "below_conduction_band_eV": 1.75}]}, "structure": {"cell": {"a": 5.505}, "sites": [["Ga", "4e", 0.2542, 0.2542, 0.2542], ["As", "1a", 0, 0, 0], ["P", "3c", 0, 0.5, 0.5]], "relaxed_in": "r²SCAN", "starting_structure": "an ordered model of a disordered alloy, made by putting other elements into a structure from the Materials Project or the Crystallography Open Database and relaxing it with the learned potential PET-OMat"}, "ground_state": {"method": "r²SCAN", "program": "our DFT code", "energy_above_hull_meV_per_atom": 6, "magnetic_order": "none"}, "notes_on_the_results": {"notes": ["Charges from +4 to −4 were calculated, in a supercell of 48 atoms whose images lie 9.5 Å apart. There, at one mean-value k-point, away from Γ, VASP relaxed 47 defect structures with PBEsol, and then, with r²SCAN, the best at each charge that the defect held. A relaxation stops, often at its first step in the second functional, once it is predicted to gain under 4 meV more in the first or 8 meV in the second, and that gain is counted. One that runs out of steps may have up to 50 meV left. The size correction (after Kumagai and Oba) uses a static permittivity of 11.8.", "VASP then ran HSE06 on three of the defect's structures and on the perfect cell, with the atoms held. Those are the states that were stable in r²SCAN or might become so, and the hybrid hasn't tested any other charge. The valence-band top is the perfect cell's highest level, moved by r²SCAN's step from its k-point to the true top, and the gap of 1.9 eV is HSE06's by our DFT code.", "As the Fermi level rises through the gap, the defect's charge goes from 0 to −1. (0/−1) lies 0.20 eV above the valence-band top and 1.75 eV below the conduction-band bottom. No positive state was found to be stable in the gap (though the crossing (+1/0) lies only 0.30 eV inside the valence band).", "Counting from the valence-band top, the study from r²SCAN's energies, in the same gap, has (0/−1) at 0.37 eV.", "At a charge of 0, with four unpaired electrons and 89% of the atoms' spin on one Mn, it has 3 P at 2.37 Å and 1 As at 2.46 Å, where Ga had 3 P at 2.37 Å and 1 As at 2.42 Å. At a charge of −1, with five unpaired electrons and 95% of the atoms' spin on one Mn, it has 3 P at 2.40 Å and 1 As at 2.49 Å, where Ga had 3 P at 2.37 Å and 1 As at 2.42 Å."]}, "run_times": {"this_property": ["Our DFT code, r²SCAN single point (8 atoms, 54 k-points): 8 s on 4 vCPUs (AMD EPYC).", "Our DFT code, HSE06 single point with band energies (8 atoms, 54 k-points, bands at 1 k-point): 14 s on 16 vCPUs (AMD EPYC).", "Our DFT code, r²SCAN single point with band energies (8 atoms, 108 k-points, bands at 4 k-points): 9 s on 4 vCPUs (AMD EPYC).", "Our DFT code, r²SCAN DFPT Γ-point phonons, permittivity and Born charges with their ground state (8 atoms, 5×5×5 k-mesh, 7×7×7 k-mesh for the density and further k-points of its own for the field's response): 32 s on 16 vCPUs (AMD EPYC).", "pydefect, finite-size charge corrections, 49 runs: 2 to 3 s each on 4 vCPUs, summing to 1.7 min.", "Its runs, timed or not, include those on the perfect crystal, and the semilocal search for the defect's structures."]}}